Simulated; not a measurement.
{"formula": "NbVF6", "space_group": "P-1", "property": "surface energy and band edges", "of": {"face": "(0 1 1)", "termination": "F, with 2 F at 1.43 Å beneath it as cut"}, "method": {"name": "r²SCAN+U (U = 1 eV on V) on a slab, with HSE06 for the band edges that are marked so", "program": "dft", "known_error": "Magnets with a gap are untested, and on ten faces of other crystals ionisation energies were on average 0.8 eV too low in r²SCAN and 0.4 eV off in HSE06, and up to 1.7 and 1.1 too low. No slab in those tests had a U."}, "notes": ["The slab was started in the crystal's magnetic order, and no other was tried at the face.", "The band edges are the crystal's own, and leave out the face's states in the gap.", "The moments are sizes, for each element's outermost atoms, however deep those lie. Each is within a sphere whose radius is about 0.4 of its atom's shortest bond, so a change in that bond at the face changes the value by that alone.", "The cut parts a slightly buckled plane of atoms, and a face that ends in the whole plane can have very different values.", "The cut breaks 6.6 V–F (2.05 Å) bonds per nm², for the two new faces together.", "With a U, the d or f electrons at a face may have several states, and no other was sought.", "The slab is bare and stoichiometric. A learned potential (PET-OMat) chose its cut and starting positions, from which r²SCAN+U relaxed it, with its middle held. A reconstruction may have been missed.", "The remaining notes are on the crystal's structure and ground state.", "r²SCAN+U can choose the wrong magnetic order, or give one to a crystal that really has none."], "caution": "The crystal's structure or ground state is in some doubt; see the notes after the results.", "values": {"surface_energy_J_per_m2": 0.42, "ionisation_energy_eV": 4.85, "electron_affinity_eV": 4.3, "ionisation_energy_hse06_eV": 5.68, "electron_affinity_hse06_eV": 3.93, "gap_at_face_eV": 0.23, "filled_surface_states_above_valence_top_eV": 0.32, "tensile_surface_stress_averaged_over_directions_N_per_m": 0.4, "outer_atoms_move_out_from_slab_middle_A": {"F": -0.01}, "moment_within_spheres_of_topmost_atoms_μB": {"V": 2.22, "Nb": 0.46}, "their_moment_within_spheres_in_the_crystal_μB": {"V": 2.2, "Nb": 0.56}}, "structure": {"cell": {"a": 5.246, "b": 5.26, "c": 5.531, "alpha": 64.7, "beta": 63.33, "gamma": 61.99}, "sites": [["Nb", "1a", 0, 0, 0], ["V", "1h", 0.5, 0.5, 0.5], ["F", "2i", 0.1475, 0.3409, 0.768], ["F", "2i", 0.2276, 0.8491, 0.2682], ["F", "2i", 0.3723, 0.7545, 0.7575]], "relaxed_in": "r²SCAN+U (U = 1 eV on V)", "starting_structure": "a calculated one from the Materials Project", "slab": {"atoms": 40, "thickness_A": 19.1, "surface_cell": {"a": 5.25, "b": 5.78, "gamma": 89.9}}}, "ground_state": {"method": "r²SCAN+U", "program": "dft", "energy_above_hull_meV_per_atom": 5, "magnetic_order": "ferromagnetic"}, "notes_on_the_results": {"notes": ["The remaining notes are on the crystal's structure and ground state.", "The crystal's relaxation began in space group R-3 with 8 atoms in the primitive cell, and didn't keep that symmetry.", "The crystal has moments on Nb, which has no U, and in our tests on such compounds the gap in r²SCAN+U was typically a third of HSE06's."]}, "run_times": {"this_property": ["The learned potential PET-OMat, first guess at the structure, which DFT may not use (8 atoms): 11 s on 4 vCPUs (AMD EPYC).", "The learned potential PET-OMat, screening and relaxations of candidate slabs, 3 runs (at most 96 atoms): from 60 s (1 face) to 6.8 min (12 faces) on 16 vCPUs (AMD EPYC), summing to 9.0 min.", "r²SCAN+U relaxation in a fixed cell, 6 runs (20 k-points, spin-polarised, cell with vacuum): from 41 s (24 atoms, 7 steps) to 71 s (40 atoms, 7 steps) on 16 vCPUs (AMD EPYC), summing to 5.5 min.", "r²SCAN+U single point, 12 runs (spin-polarised): from 13 s (24 atoms, 9 k-points, cell with vacuum) to 95 s (40 atoms, 36 k-points, cell with vacuum) on 16 vCPUs, summing to 7.5 min.", "r²SCAN+U single point with band energies, 4 runs (spin-polarised): from 10 s (8 atoms, 180 k-points, bands at 1 k-point) to 1.9 min (40 atoms, 36 k-points, bands at 38 k-points, cell with vacuum) on 16 vCPUs (AMD EPYC), summing to 5.1 min.", "r²SCAN+U single point with band energies (8 atoms, 4×4×4 k-mesh, bands at 1 k-point, spin-polarised): 15 s on 4 vCPUs (AMD EPYC).", "HSE06 single point with band energies (8 atoms, 4×4×4 k-mesh, bands at 5 k-points, spin-polarised): 36 s on 16 vCPUs (AMD EPYC).", "HSE06 single point, 3 runs (24 atoms, spin-polarised, cell with vacuum): from 13 min to 17 min (both of those: 12 k-points) on 16 vCPUs (AMD EPYC), summing to 47 min.", "Together these used 20 vCPU-hours.", "These runs were for 3 cuts of its faces together."]}}